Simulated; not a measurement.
{"formula": "Cu5Ag2", "space_group": "I4/mmm", "property": "Bader charges", "method": {"name": "r²SCAN, with Bader's analysis of the density", "program": "our DFT code", "known_error": "In our tests on over 100 crystals, our DFT code's and VASP's mean charges of an element differed by 0.01 e in the median, and by about 0.3 e at most, in perchlorates, where our DFT code's match a calculation with all the electrons."}, "notes": ["Sites are numbered by element in the order of the structure's list, and are given only where an element's atoms differ by 0.05 e or more.", "A Bader charge is not an oxidation state: in a salt it's usually smaller, and in an alloy it also counts how the atoms share the space.", "Our own script averages the atoms' charges, and gives any maximum of the density on a bond between two like atoms of a non-metal or metalloid to those atoms.", "Electrons between the atoms, as in an electride, count as an atom's unless the density has a maximum there."], "structure": {"cell": {"a": 2.804, "c": 23.411}, "sites": [["Cu", "2a", 0, 0, 0], ["Cu", "4e", 0, 0, 0.1254], ["Cu", "4e", 0, 0, 0.4373], ["Ag", "4e", 0, 0, 0.2962]], "relaxed_in": "r²SCAN", "starting_structure": "a calculated one from the Open Quantum Materials Database"}, "values": {"mean_charges_e": {"Cu": 0.02, "Ag": -0.05}, "charges_of_unlike_sites_e": {"Cu1": 0.0, "Cu2": 0.05, "Cu3": -0.01}, "mean_basin_volumes_Å3": {"Cu": 11.8, "Ag": 16.5}}, "ground_state": {"method": "r²SCAN", "program": "our DFT code", "energy_above_hull_meV_per_atom": 59, "magnetic_order": "none"}, "run_times": {"this_property": ["Our DFT code, r²SCAN single point with Bader charges (7 atoms, 1,323 k-points): 36 s on 4 vCPUs (AMD EPYC)."]}}